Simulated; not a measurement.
{"formula": "CaAlC", "space_group": "R-3m", "property": "orbital make-up of the electronic states", "method": {"name": "r²SCAN+rVV10, with Löwdin's projections of the states", "program": "our DFT code", "known_error": "In our tests on 61 crystals, our DFT code and VASP agreed within 0.05 eV on a centre and 1 point on a share nine times in ten, but another choice of orbitals often changes a share by 10 to 60% of itself, and typically moves a centre by 0.1 eV, or by 0.3 for an early metal's d and 0.7 for a metal's p."}, "notes": ["Our DFT code projects the states on free atoms' orbitals, made orthogonal by Löwdin's method, and our own script averages over energy, so counts and shares are approximate.", "A shell's centre is the mean energy of the middle 80% of its filled states, over all its element's atoms, and its marks are the means around their 10% and 90% points. Its count includes its share of the bonds, so a formally empty shell has one too.", "Energies are from the Fermi level, and states are counted down to −17 eV. A shell may have gaps between its marks, so its centre is a mean and needn't be a level. Weight in a distant band can pull a mark far out, and the centre too.", "Densities of states are of both spins, and are converged to about 5%, except beside narrow peaks and in dips. Those at the Fermi level are averaged over about 0.1 eV, so beside a steep edge they take in its tail.", "The rest of the states lies in shells that aren't named, such as most elements' outer s, or in no orbital, as between the atoms. Most metals' empty p shells aren't projected on, so their neighbours' counts and shares take in part of that weight.", "The empty d shell of Ca is projected on for the shares, and not for the counts.", "The d shell of Ca is wide enough to take in part of the neighbours' states, so its weight at the Fermi level can be too high."], "structure": {"cell": {"a": 3.503, "c": 28.339}, "sites": [["Ca", "6c", 0, 0, 0.1088], ["Al", "6c", 0, 0, 0.3628], ["C", "6c", 0, 0, 0.2873]], "relaxed_in": "r²SCAN+rVV10", "starting_structure": "a calculated one from the Alexandria database"}, "values": {"filled_shells": {"Al 3p": {"electrons_per_atom": 1.7, "centre_eV": null, "lower_mark_eV": null, "upper_mark_eV": -2.7}, "C 2p": {"electrons_per_atom": 3.9, "centre_eV": -3.84, "lower_mark_eV": -6.4, "upper_mark_eV": -2.1}}, "states_at_the_fermi_level_per_eV_per_atom": 0.25, "mean_states_per_eV_per_atom_in_ranges_from_the_fermi_level": {"−1.5 to 0 eV": 0.19, "−0.3 to 0 eV": 0.22, "0 to 0.3 eV": 0.23, "0 to 1.5 eV": 0.48}, "shares_at_the_fermi_level_percent": {"Ca 3d": 64, "Al 3p": 11, "C 2p": 4, "the rest": 20}, "states_at_the_fermi_level_per_eV_per_atom_of_its_element": {"Ca 3d": 0.47, "Al 3p": 0.083, "C 2p": 0.033}}, "ground_state": {"method": "r²SCAN+rVV10", "program": "our DFT code", "energy_above_hull_meV_per_atom": 94, "magnetic_order": "none"}, "notes_on_the_results": {"notes": ["Part of Al 3p lies far down, among the s bands, which pull its lower mark down to −12.7 eV, and can pull its centre too, which comes out at −6.86 eV, so neither is given as a value.", "Within 1.5 eV of the Fermi level the density of states, per eV and atom and averaged over about 0.1 eV, is highest (0.78) at the upper end of that range. Within 1.5 eV of the Fermi level it is lowest (0.14) at −0.80 eV."]}, "run_times": {"this_property": ["Our DFT code, r²SCAN+rVV10 single point with density of states, 2 runs (6 atoms, 12×12×12 k-mesh, 22×22×22 k-mesh for the density of states): 16 to 37 s each on 16 vCPUs.", "Of these, the runs added for the analysis of the shells (methods run: r²SCAN+rVV10) used 4.3 vCPU-minutes.", "Of these, the runs added for the analysis of the Fermi level (methods run: r²SCAN+rVV10) used 9.9 vCPU-minutes.", "A calculation may also rest on runs that weren't added for it."]}}